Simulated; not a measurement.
{"formula": "AuScSnSeS2", "space_group": "Cmcm", "property": "spin–orbit splittings at the band edges", "method": {"name": "r²SCAN with spin–orbit coupling", "program": "dft", "known_error": "In our tests on 11 semiconductors with no atom heavier than tellurium, r²SCAN's split-off energies were typically 5% under the measured ones (in Carrier and Wei, arXiv:cond-mat/0403409), while its gaps are usually too narrow, and its spin splittings have had only one test against measurement (Sakano et al., arXiv:1205.3005)."}, "notes": ["The bands, and so the gap, were made self-consistent with spin–orbit coupling, with no atom moved.", "The crystal has an inversion, which with time reversal keeps every level twofold, so no band's spins are split.", "Coordinates of k are in the reciprocal axes of the conventional cell."], "caution": "The crystal's structure or ground state is in some doubt; see the notes after the results.", "values": {"r²SCAN_gap_without_the_coupling_eV": 0.44, "r²SCAN_gap_with_the_coupling_eV": 0.39, "valence_top_at": "Γ", "conduction_bottom_at": "near k = (0.5, 0.5, 0.42)", "valence_spin_splitting_meV": 0, "valence_spin_splitting_coefficient_α_eV_Å": 0, "conduction_spin_splitting_meV": 0, "conduction_spin_splitting_coefficient_α_eV_Å": 0}, "structure": {"cell": {"a": 3.881, "b": 14.082, "c": 10.241}, "sites": [["Au", "4c", 0, 0.3474, 0.25], ["Sc", "4a", 0, 0, 0], ["Sn", "4c", 0, 0.6922, 0.25], ["Se", "4c", 0, 0.0521, 0.25], ["S", "8f", 0, 0.3757, 0.0234]], "relaxed_in": "r²SCAN", "starting_structure": "a calculated one from the Open Quantum Materials Database"}, "ground_state": {"method": "r²SCAN", "program": "dft", "energy_above_hull_meV_per_atom": 82, "magnetic_order": "none"}, "notes_on_the_results": {"notes": ["Without the coupling, neither edge is a threefold level that lies clear of the other bands, so no split-off energy is given.", "The remaining notes are on the crystal's structure and ground state.", "In r²SCAN, a gap as narrow as this crystal's is often half the real one, or less."]}, "run_times": {"this_property": ["r²SCAN+SOC single point with band energies (12 atoms, 81 k-points, with a search for the band edges over many further k-points): 17 s on 16 vCPUs (AMD EPYC)."]}}